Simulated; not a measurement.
{"formula": "Ca2CoSbO6", "space_group": "P2_1/m", "property": "band gap and magnetic moments under pressure", "method": {"name": "r²SCAN+U (U = 2.3 eV on Co), from cells of slightly less and more volume with the shape and atoms relaxed, at 0 K", "program": "dft", "known_error": "In our tests of r²SCAN on nine mostly stiff crystals without moments, the gap's dE/d ln V was on average 1.0 eV from the measured one and its dE/dP 7 meV per GPa, though a soft crystal's error per GPa can be many times that, and those tests say nothing of a magnet's slopes."}, "notes": ["The slopes leave out spin–orbit coupling, which can change them.", "The remaining notes are on the crystal's structure and ground state.", "In our tests on oxides, the gap in r²SCAN with a U missed measured ones by 0.5 eV on average, and was about as often too wide as too narrow.", "r²SCAN+U can choose the wrong magnetic order, or give one to a crystal that really has none."], "caution": "Some of these results are doubtful; see the notes after them.", "values": {"gap_slope_with_pressure_meV_per_GPa": 4.6, "gap_slope_with_log_volume_eV": -0.75, "least_direct_gap_slope_with_log_volume_eV": -0.6, "log_moment_slope_with_log_volume": -0.01, "hydrostatic_bulk_modulus_GPa": 163}, "structure": {"cell": {"a": 5.445, "b": 7.593, "c": 5.613, "beta": 90.16}, "sites": [["Ca", "2e", 0.0172, 0.25, 0.4349], ["Ca", "2e", 0.4907, 0.25, 0.9552], ["Co", "2a", 0, 0, 0], ["Sb", "2d", 0.5, 0, 0.5], ["O", "2e", 0.6033, 0.25, 0.5335], ["O", "2e", 0.9258, 0.25, 0.0198], ["O", "4f", 0.2084, 0.046, 0.6957], ["O", "4f", 0.3072, 0.049, 0.2098]], "relaxed_in": "r²SCAN+U (U = 2.3 eV on Co)", "starting_structure": "a calculated one from the Alexandria database"}, "ground_state": {"method": "r²SCAN+U", "program": "dft", "energy_above_hull_meV_per_atom": 41, "band_gap_eV": 1.86, "band_gap_with_spin_orbit_eV": 1.86, "magnetic_order": "antiferromagnetic", "kind_of_order_is_decided_in_this_method": false}, "notes_on_the_results": {"notes": ["With 2% less and more volume (steps of 0.02 in ln V), and the shape and atoms relaxed, in the same magnetic order, the pressure changes by +3.41 and −3.11 GPa, which is a bulk modulus of 163 GPa. Each 1% of volume changes a by 0.38%, b by 0.28% and c by 0.34%, and the angles too.", "The r²SCAN+U gap changes by +13 meV when squeezed and by −17 meV when stretched, so dE/d ln V is −0.75 eV and dE/dP is 4.6 meV per GPa.", "The least direct gap changes by +10 meV when squeezed and by −14 meV when stretched, so its dE/d ln V is −0.60 eV and its dE/dP is 3.7 meV per GPa.", "The integral of the spin density's size, which is 0.35 μB per atom, changes by +0.02% when squeezed and by −0.03% when stretched, so d ln m/d ln V is −0.01.", "A slope of under 1 eV in the volume is within the method's error, so even its sign is unsure."]}, "run_times": {"this_property": ["r²SCAN+U relaxation in a fixed cell, 7 runs (40 atoms, 90 k-points, spin-polarised): from 45 s (1 step) to 85 s (4 steps) on 16 vCPUs (AMD EPYC), summing to 7.3 min.", "r²SCAN+U single point with band energies, 3 runs (40 atoms, 90 k-points, spin-polarised): from 39 s (bands at 35 k-points) to 65 s (bands at 47 k-points) on 16 vCPUs (AMD EPYC), summing to 2.5 min.", "Together these used 2.6 vCPU-hours."]}}